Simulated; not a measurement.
{"step": "Si2Cl6* → SiCl2SiCl3* + Cl*", "covered_by": "CH3*, 10 in the cell, or 6.5 a nm²", "face": "TaSi₂(10-12)", "about": "Part of a network of reactions for the thermal atomic layer deposition of TaSi2 on itself. The slab was cut from the crystal at rev-vdW-DF2's lattice (a = 4.800, c = 6.586 Å), and is 7.6 Å thick, with its lowest 52% of atoms held and Si outermost. In rev-vdW-DF2 it had the lowest surface energy of 24 endings of 6 low-index faces that aren't polar, each in its smallest cell, at chemical potentials midway between those of the film's equilibria with its two neighbouring solids. In rev-vdW-DF2's tests of this slab with Cl, CO and an adatom, a finer k-mesh than the energies' moved an energy of adsorption by up to 0.009 eV (0.6%), a wider cell (where the site was the same) by 0.01 eV (0.7%), and more held layers by 0.06 eV (3.8%), where the percentages are of those energies' mean size.", "method": "Plane-wave PAW DFT in our DFT code. rev-vdW-DF2 made the structures and vibrations, from starts that learned potentials proposed, and r²SCAN+rVV10, optB88-vdW and RPBE are single points on those structures. optB88-vdW is close kin to rev-vdW-DF2, so their agreement shows little. RPBE has no dispersion, so it binds large fragments too weakly, to the slab and to each other. A star marks what is adsorbed. Energies are electronic, with no zero-point energy unless they say so. PET-MAD ran with D3 dispersion. The slab is Ta27Si60, with its lowest 45 atoms held, in a cell of 1.53 nm² by 27.5 Å, with a dipole correction. Its k-mesh is 2×2 shifted for structures and 3×3 shifted for energies, which are extrapolated from a Gaussian smearing of 0.2 eV. Each energy had a search for lower electronic states. rev-vdW-DF2's also tested for a magnet, and the other methods have spin only where it found one. In a bond or a structure the slab's atoms are marked (s) and the layer's (l), and z is from the slab's highest atom under the layer alone. Atoms count as bonded within 1.22 times the sum of their covalent radii plus 0.1 Å, and hollows of different stacking aren't told apart. Wavenumbers are with the slab held still, so by the reduced mass the stretch of a bond to one of its atoms is too low, by up to about half where that atom is much the lighter. The layer is held still too, so the stretch of a heavy atom's bond to one of its light atoms can be several times too low. The layer's copies are spectators, and whatever the equation names is added to them. Every structure has that same count, which stay whole on the slab but are arranged anew, and its energy is taken against the layer alone, as its own search arranged it, which needn't be the lowest way. What is added can squeeze the spectators into the rest of a small cell, which can cost more than on a wide face at this coverage. Only a metal atom that is added, bare or in a complex, may bond to spectators, and not if one of its ligands is their like. Any other bond to one counts as another species, and so as another step. Whether such a layer would form, or last at a process's temperature, isn't tested here. Each reactant and product is at its lowest found, in a cell of its own with the whole layer. But Si2Cl6* was sought by landing the free molecule, so a lower form may lie behind a barrier. A path may pass through such a form, and the values still count from the given one.", "the_layer_alone_in_rev-vdW-DF2": {"copies_by_their_bonds": {"C to 1 Si": 6, "C to 1 Si and 1 Ta; H to 1 Ta": 4}, "it_rebuilds_the_face": "It moves atoms of the slab by up to about 0.9 Å."}, "search": "The learned potential PET-MAD began 18 scans and 40 guesses with the bonds half made, tried tops in 64 further arrangements of the spectators, and refined the lowest. DFT tried 3 of its lowest paths, and a lower one may exist. Moves between sites, of the spectators too, are taken to be faster than the step.", "known_errors": ["Against 15 barriers of small molecules on Ru, Rh, Ir and NiAl, derived from measurements (three are those of functionals that match molecular beams, one of them RPBE), the mean absolute error was 0.41 eV (46% of the mean size) in rev-vdW-DF2, 0.50 (55%) in r²SCAN+rVV10, 0.35 (39%) in optB88-vdW and 0.16 (18%) in RPBE. On average rev-vdW-DF2 put the 7 from the gas 0.56 eV (77%) too low, the 5 splittings on the surface 0.29 eV (31%) too low and the 3 recombinations 0.28 eV (22%) too high. In rev-vdW-DF2, 29 differences between them of over 0.2 eV (0.87 on average) were 58% off, and 86% had the right sign. So rev-vdW-DF2 missed our pass mark (0.2 eV and 25%, with differences under 50% off and 85% right in sign). RPBE met it. Trends between faces are barely tested. No measured case had a halogen, a precursor or a large ligand, or was on Mo or a silicide.", "That check is of clean faces. Among spectators only two values were checked, water's binding among O on Ru and CO's barrier to burning among O on Rh (with 0.44 of a layer, against the measured 0.5), and the mean absolute error was 0.18 eV (20% of the mean size) in rev-vdW-DF2, 0.33 (37%) in r²SCAN+rVV10, 0.18 (21%) in optB88-vdW and 0.27 (30%) in RPBE. These are too few for a pass.", "A lower arrangement may exist. A fragment that is no step's reactant has seldom had such a start.", "Of 161 random states and tops on covered faces, a search twice as long from another seed found one lower by over 0.1 eV for 29 (18%), by 1.12 eV at most, and only a higher one for 25. It found one for 1 of the 2 that had none.", "In 14 random cases with no spin in the narrower cells, VASP's r²SCAN+rVV10 gave the saddles' heights over their two ends within 0.008 eV of this program's on average (1.0% of their mean size), and 0.04 eV at worst."], "outcome": "The top is a saddle that was converged on DFT's forces, with a negative curvature along its mode. DFT relaxations from its two sides gave the structures before and after it. Those could stop at 0.05 eV/Å, so either may be a shelf and no true minimum.", "top_above_the_reactants_eV": {"covered": {"rev-vdW-DF2": 0.66, "r²SCAN+rVV10": 0.87, "optB88-vdW": 0.62, "RPBE": 1.05, "range": "0.43 eV, 54% of their mean size (0.25 eV without RPBE)"}, "clean": {"rev-vdW-DF2": 0.31, "r²SCAN+rVV10": 0.42, "optB88-vdW": 0.36, "RPBE": 0.74}}, "top_above_the_free_molecule_eV": {"covered": {"rev-vdW-DF2": 0.19, "r²SCAN+rVV10": 0.31, "optB88-vdW": -0.07, "RPBE": 1.45, "range": "1.52 eV, 301% of their mean size (0.38 eV without RPBE)", "signs": "differ"}, "clean": {"rev-vdW-DF2": -0.21, "r²SCAN+rVV10": -0.12, "optB88-vdW": -0.31, "RPBE": 1.15}}, "rates": {"about": "By transition-state theory, at kT/h over the highest in free energy of the top and the two sides, with no tunnelling, diffusion or count of equivalent paths. Where two fragments meet, a constant is per site, and is to be multiplied by both coverages. The adsorbate's atoms vibrate harmonically on a rigid slab, with imaginary modes and those under 50 cm⁻¹ raised to that, which understates the entropy of what is loosely bound. They leave out the layer's own vibrations and the entropy of its arrangements. The products apart have no energy here, so no rise to them is counted.", "°C": [200, 300, 400], "forward": {"rev-vdW-DF2_zero_point_change_to_the_top_eV": -0.05, "rev-vdW-DF2_prefactor_over_the_top_at_300_°C_per_s": "9.7e+12", "log10_rate_constant_per_s": {"rev-vdW-DF2": [6.4, 7.6, 8.5], "r²SCAN+rVV10": [4.2, 5.8, 6.9], "optB88-vdW": [6.9, 8.0, 8.8], "RPBE": [2.3, 4.2, 5.6], "range": [4.6, 3.8, 3.2], "range_without_RPBE": [2.7, 2.2, 1.9]}}, "from_the_gas": {"about": "Of an ideal gas that is trapped at every collision, and then either leaves or takes this step, on 15 sites a nm². It assumes a free way to where the path begins, which may be a ready hole in the layer, so the real chance may be orders of magnitude lower.", "collisions_per_site_and_s_at_10_Pa": [4900.0, 4500.0, 4100.0], "log10_chance_per_collision_if_the_way_in_is_free": {"rev-vdW-DF2": [-6.1, -5.6, -5.2], "r²SCAN+rVV10": [-7.4, -6.7, -6.1], "optB88-vdW": [-3.5, -3.4, -3.3], "RPBE": [-19.7, -16.8, -14.7], "range": [16.2, 13.4, 11.4], "range_without_RPBE": [3.9, 3.3, 2.8]}}}, "in_rev-vdW-DF2": {"apart": {"Si2Cl6*": "it lies clear of the slab"}, "along_the_path": {"before": {"eV_against_the_top_on_the_structures_mesh": -0.58, "parting_Si2–Cl4_Å": 2.05, "bonded": "it lies clear of the slab"}, "top": {"eV_against_the_top_on_the_structures_mesh": 0.0, "parting_Si2–Cl4_Å": 2.46, "bonded": "Cl to 1 Ta"}, "after": {"eV_against_the_top_on_the_structures_mesh": -0.08, "parting_Si2–Cl4_Å": 3.1, "bonded": "Cl to 1 Ta"}}, "at_the_top": {"bonds_to_the_slab_Å": {"Cl4–Ta(s)": [2.71]}, "own_bonds_Å": {"Cl1–Si2": 2.09, "Si2–Cl3": 2.1, "Si2–Cl4": 2.46, "Si2–Si5": 2.39, "Si5–Cl6": 2.07, "Si5–Cl7": 2.07, "Si5–Cl8": 2.06}, "bader_charge_e": -0.63, "bader_charges_e": {"Cl1": -0.72, "Si2": 1.59, "Cl3": -0.72, "Cl4": -0.62, "Si5": 2.01, "Cl6": -0.73, "Cl7": -0.73, "Cl8": -0.71}, "work_function_eV": {"the_layer_alone": 3.65, "with_it": 4.5}, "wavenumbers_cm-1": "78i 11 21 28 39 44 47 57 70 87 108 112 126 152 165 173 194 228 324 439 498 505 533 553", "to_the_nearest_spectators_Å": ["Cl3–H(l) 2.83", "Cl7–H(l) 2.93", "Cl4–C(l) 3.17"], "structure_Å": "Cl1 0.00 0.00 4.39; Si2 1.20 -1.57 3.73; Cl3 0.29 -3.34 4.40; Cl4 0.53 -1.67 1.36; Si5 3.14 -1.47 5.11; Cl6 4.26 0.20 4.58; Cl7 4.29 -3.15 4.70; Cl8 2.83 -1.39 7.14; Ta(s) 1.16 -1.68 -1.27; H(l) 0.72 -4.47 1.85; H(l) 4.84 -2.46 1.90; C(l) 2.04 1.10 1.47"}}, "notes": ["In RPBE the reactant lies above the free molecule at this structure, so barriers and rates from that state mean little there."], "doubts": ["Some of these results are doubtful; see the notes after them."], "notes_on_the_results": {"doubts": ["Si2Cl6*, with the layer, moves an atom of the slab by about 1.18 Å, so it doesn't simply lie on the face as that was cut.", "The top, with the layer, moves an atom of the slab by about 1.18 Å, so it doesn't simply lie on the face as that was cut.", "Past the top one product has yet to bond to the surface. DFT didn't follow the rest of the way, so the barrier may be too low."]}, "run_times": ["a search for a fragment's layers with the learned potential PET-MAD (167 atoms): 6,184 s on 16 vCPUs (AMD EPYC).", "anneals by molecular dynamics, and relaxations with a learned potential, and not DFT (127 atoms): 109 s on one shared H100.", "relaxations with a learned potential, and not DFT (127 atoms): 2 s on one shared H100.", "rev-vdW-DF2 relaxation of a slab in our DFT code, 5 runs (127 atoms): 189 to 492 s each on 16 vCPUs (AMD EPYC, Intel Xeon).", "rev-vdW-DF2 single point on a slab in our DFT code, with a search for lower electronic states, 3 runs (127 atoms): 55 to 527 s each on 16 vCPUs (AMD EPYC, Intel Xeon).", "a search for a fragment's poses with the learned potential PET-MAD (95 atoms): 950 s on 16 vCPUs (AMD EPYC).", "a search for a step's saddles with the learned potential PET-MAD, 2 runs (95 to 135 atoms): 1,772 to 2,585 s each on 16 vCPUs (AMD EPYC).", "a search for a fragment's poses among spectators with the learned potential PET-MAD (135 atoms): 1,297 s on 16 vCPUs (Intel Xeon).", "rev-vdW-DF2 search for a saddle and its ends in our DFT code, with the learned potential PET-MAD choosing the steps (135 atoms): 1,429 s on 16 vCPUs (AMD EPYC).", "r²SCAN+rVV10 single point on a slab in our DFT code, with a search for lower electronic states, 2 runs (127 to 135 atoms): 207 to 939 s each on 16 vCPUs (AMD EPYC, Intel Xeon).", "optB88-vdW single point on a slab in our DFT code, with a search for lower electronic states, 2 runs (127 to 135 atoms): 195 to 249 s each on 16 vCPUs (Intel Xeon).", "RPBE single point on a slab in our DFT code, with a search for lower electronic states, 2 runs (127 to 135 atoms): 141 to 247 s each on 16 vCPUs (Intel Xeon).", "a run of our DFT code that needed more memory (135 atoms): 1,148 s on 16 vCPUs (Intel Xeon).", "rev-vdW-DF2 single point on a slab in our DFT code, with a search for lower electronic states (135 atoms): 737 s on 32 vCPUs (Intel Xeon).", "rev-vdW-DF2 force constants of an adsorbate by finite differences in our DFT code, 2 runs (135 atoms): 643 to 1,177 s each on 16 vCPUs (AMD EPYC, Intel Xeon)."]}